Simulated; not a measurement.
{"material": "amorphous SiO₂/largely crystalline HfO₂ with an oxide layer of 75% Sr and 25% B", "family": "dipole layers between amorphous silica and largely crystalline hafnia", "design": {"dopant": "B", "codopant": "Sr", "share": 75}, "added_cations_1e14_per_cm2": {"B": 1.81, "Sr": 5.44}, "method": "Learned potentials made this structure. NEP89 quenched the two films, and PET-MAD relaxed them, and then, with every mass set to 25 u, melted the middle of the stack at 5000 K, held it at 3200 K for 4.5 ps, cooled it to 1400 K in 9 ps and then to 100 K, and relaxed it. r²SCAN at 500 eV (PAW, Γ point, dipole correction) then relaxed it for up to 12 steps, towards 0.12 eV/Å. Atoms tagged 0 stayed where the potentials put them, and those tagged 2 moved as one body. The undoped stacks' and crystalline oxides' values were calculated beforehand in the DFT code, with the same PAW files. A threshold shift is the vacuum step of a blank, which is the same stack with a layer of HfO₂, less this stack's.", "check_against_measurements": "This method missed its check: for six elements, differences between mean shifts were 0.32 V off, where 0.25 was allowed and predicting no change gives 0.44. That supports a large change's direction, and not its size. The other quantities are unchecked. No measured shift was compared for B. Measured with Sr alone, in other stacks: the most negative of five caps of unknown dose (Kirsch et al., Applied Physics Letters, 2008), whose shifts were 0.25 to 0.6 V in size (Sivasubramani et al., VLSI Symposium 2007).", "limits": "There is no silicon channel, gate metal or fixed charge, and the layer was put at the interface by hand. The potentials have no explicit long-range electrostatics. PET-MAD's energies favour large dipoles more than r²SCAN's do, so it probably exaggerates differences between layers. The slab's free faces can set its gap. The melt's height is fixed by an assumed volume for each oxide, which the added thickness mostly repeats.", "note": "This is one small glass. Its step scatters from glass to glass by 0.6 to 1.2 V, depending on the layer, so only the mean of many is a prediction. A state's shares are as the DFT code divides it among the atoms, and another division would give other shares.", "zero_of_the_shifts": "The blank only adds HfO₂ to HfO₂, which should shift nothing, yet its vacuum step lies 0.26 ± 0.05 V from that of the stack with no layer, for an unknown cause. So the zero of these shifts is unsure by about that much, and those from the blank were mostly more negative than the measured ones.", "threshold_shift_of_all_cells_V": {"mean": -0.932, "standard_error": 0.089, "cells": 127, "mean_from_the_stack_with_no_layer": -0.661}, "r2SCAN": {"vacuum_step_hafnia_less_silica_eV": -0.235, "slab_gap_eV": 4.191, "highest_filled_state_shares": {"O": 0.94, "Si": 0.0, "Hf": 0.02, "Sr": 0.02, "B": 0.02}, "lowest_empty_state_shares": {"O": 0.67, "Si": 0.21, "Hf": 0.02, "Sr": 0.09, "B": 0.0}, "threshold_shift_V": -0.781, "largest_force_left_eV_per_angstrom": 0.107, "dopants": {"B": {"effective_coordination_number": 3.34, "oxygen_bond_angstrom": 1.42, "share_of_its_oxygens_on_Si": 0.43, "share_of_its_oxygens_on_Hf": 0.29}, "Sr": {"effective_coordination_number": 5.17, "oxygen_bond_angstrom": 2.523, "share_of_its_oxygens_on_Si": 0.38, "share_of_its_oxygens_on_Hf": 0.62}}, "Si_O_Si_bridges": 44, "oxygens_on_one_Si": 8, "O_O_bonds": 0}, "structure_from_the_learned_potentials": {"cell_angstrom": [10.5, 10.5, 29.0], "elements": "O Si O O O Si Si Si Si O O Si O O O O Si O O O O O O Si O Si O O O O O Si O O O O Si O O Si O O Si O Si Si O O O Si Si Si Si O Si Si O Si O O O Si Si O O O O O O O O O O Hf O O O Hf Hf Hf O O O Hf O O O O Hf Hf Hf Hf O Hf Hf O O O O O Hf Hf O O O Hf Hf Hf O O O O O O O Hf O O O O O O O Hf O O Hf Hf Hf O O Hf O O O O Hf O O O O O O Hf O Sr O O Sr O B B O O O O Sr O Sr Sr Sr", "tags": "10011101111111000001100011010111011110101011100001010001110100000111000122221112212121111111212211222121222122221112111221121212211122112211221211111111111111111", "positions_angstrom": [[5.237, 8.414, 16.154], [4.524, 10.298, 5.823], [1.972, 4.996, 6.369], [3.09, 0.248, 9.276], [1.782, 4.757, 10.917], [5.106, 9.959, 15.595], [3.104, 3.962, 6.94], [9.54, 6.77, 12.108], [4.688, 9.5, 11.496], [0.861, 8.822, 10.111], [8.305, 5.882, 12.685], [0.217, 10.203, 10.726], [3.751, 0.356, 11.69], [7.274, 2.904, 10.36], [4.598, 0.019, 7.461], [3.506, 0.895, 5.16], [0.924, 6.164, 6.835], [7.426, 4.479, 6.216], [9.435, 8.549, 8.533], [1.646, 3.857, 13.486], [6.025, 9.479, 12.366], [1.912, 10.171, 6.765], [0.801, 6.593, 8.404], [9.848, 1.529, 6.168], [9.125, 8.263, 12.432], [6.864, 5.513, 12.057], [3.828, 8.836, 5.599], [8.719, 2.988, 12.574], [4.62, 3.964, 6.272], [3.014, 6.045, 12.964], [4.149, 5.518, 10.653], [10.483, 7.629, 9.369], [3.237, 8.404, 8.118], [6.483, 10.375, 14.752], [5.675, 6.535, 12.509], [0.42, 6.18, 12.827], [2.875, 1.18, 10.537], [7.57, 10.186, 7.417], [6.328, 4.062, 12.52], [2.565, 8.672, 6.643], [0.169, 10.048, 12.35], [9.697, 3.078, 6.574], [7.278, 2.806, 12.02], [3.792, 8.153, 11.79], [4.168, 6.554, 11.921], [2.15, 1.126, 6.043], [9.974, 0.565, 7.481], [9.91, 5.659, 6.451], [6.497, 2.114, 6.804], [3.133, 4.372, 10.034], [7.138, 0.727, 6.233], [6.918, 0.057, 13.199], [8.919, 4.444, 6.922], [8.658, 4.427, 8.541], [4.135, 9.626, 8.746], [7.321, 4.259, 9.467], [5.157, 9.303, 9.929], [1.675, 5.125, 12.536], [6.092, 4.233, 8.419], [1.248, 1.047, 10.751], [2.488, 2.455, 6.939], [8.942, 10.105, 8.299], [6.124, 3.7, 6.875], [1.508, 7.546, 6.161], [8.492, 1.073, 5.388], [7.099, 5.532, 10.446], [9.337, 0.098, 9.887], [9.803, 6.689, 10.501], [3.309, 4.565, 8.405], [6.03, 0.002, 5.287], [0.724, 1.404, 5.31], [3.32, 2.75, 10.398], [3.561, 2.816, 22.022], [5.311, 3.933, 22.303], [0.064, 5.343, 21.821], [5.304, 5.304, 23.772], [10.243, 6.865, 18.011], [7.165, 0.349, 19.642], [7.11, 5.309, 19.652], [7.064, 1.35, 23.413], [7.062, 0.093, 21.831], [0.584, 1.306, 15.198], [1.81, 0.054, 23.785], [5.54, 2.338, 17.638], [7.058, 8.067, 22.014], [5.447, 1.436, 19.627], [10.465, 9.389, 18.118], [1.774, 6.736, 19.632], [1.678, 8.175, 18.208], [3.567, 0.369, 19.626], [0.033, 5.586, 19.726], [1.795, 2.937, 18.469], [3.549, 5.344, 21.822], [8.906, 2.854, 18.367], [8.815, 3.932, 22.306], [8.808, 5.306, 23.773], [1.86, 1.457, 19.984], [5.272, 4.553, 20.145], [8.816, 0.054, 23.783], [5.312, 0.055, 23.786], [5.309, 9.185, 22.313], [3.454, 5.467, 19.684], [3.558, 0.092, 21.829], [1.743, 9.434, 20.141], [0.064, 2.817, 22.024], [3.555, 6.595, 23.407], [1.812, 3.934, 22.31], [0.146, 0.288, 19.713], [0.063, 0.094, 21.825], [0.057, 8.068, 22.017], [5.315, 2.497, 23.832], [1.804, 7.747, 23.836], [8.849, 1.455, 19.935], [6.936, 6.96, 18.436], [4.931, 3.39, 16.115], [3.563, 1.347, 23.413], [8.803, 4.132, 20.131], [8.804, 6.642, 20.131], [2.028, 7.321, 16.416], [1.814, 2.496, 23.84], [5.309, 7.744, 23.835], [7.319, 9.431, 18.109], [5.378, 9.412, 20.072], [7.056, 6.597, 23.402], [0.14, 1.626, 18.167], [7.054, 5.343, 21.817], [5.393, 8.484, 18.206], [8.809, 9.185, 22.309], [0.063, 1.346, 23.413], [1.42, 3.179, 16.36], [4.334, 6.837, 18.538], [8.745, 8.053, 18.723], [7.065, 2.818, 22.019], [8.805, 7.747, 23.834], [0.02, 4.253, 18.258], [1.768, 4.184, 20.203], [1.807, 9.185, 22.31], [3.557, 8.068, 22.023], [3.481, 1.853, 18.103], [7.096, 3.973, 18.149], [1.808, 5.305, 23.783], [8.813, 2.497, 23.84], [8.852, 9.413, 20.211], [0.057, 6.599, 23.406], [7.47, 1.485, 17.802], [8.965, 0.173, 16.008], [3.053, 4.537, 18.007], [9.519, 2.846, 16.207], [3.18, 2.133, 15.038], [10.07, 9.044, 14.507], [0.316, 2.407, 15.963], [9.578, 9.36, 13.238], [3.775, 10.217, 14.735], [8.515, 10.434, 13.274], [3.409, 9.376, 18.21], [5.245, 0.446, 16.869], [0.307, 5.388, 16.106], [6.494, 1.472, 12.534], [1.901, 8.709, 14.328], [0.124, 1.99, 12.938], [4.288, 5.767, 16.3]]}, "structure_after_r2SCAN": {"cell_angstrom": [10.5, 10.5, 29.0], "elements": "O Si O O O Si Si Si Si O O Si O O O O Si O O O O O O Si O Si O O O O O Si O O O O Si O O Si O O Si O Si Si O O O Si Si Si Si O Si Si O Si O O O Si Si O O O O O O O O O O Hf O O O Hf Hf Hf O O O Hf O O O O Hf Hf Hf Hf O Hf Hf O O O O O Hf Hf O O O Hf Hf Hf O O O O O O O Hf O O O O O O O Hf O O Hf Hf Hf O O Hf O O O O Hf O O O O O O Hf O Sr O O Sr O B B O O O O Sr O Sr Sr Sr", "tags": "10011101111111000001100011010111011110101011100001010001110100000111000122221112212121111111212211222121222122221112111221121212211122112211221211111111111111111", "positions_angstrom": [[5.087, 8.676, 16.124], [4.524, 10.298, 5.823], [1.972, 4.996, 6.369], [3.09, 0.26, 9.248], [1.781, 4.825, 10.865], [5.014, 10.17, 15.452], [3.104, 3.962, 6.94], [9.547, 6.792, 12.105], [4.703, 9.513, 11.476], [0.872, 8.83, 10.092], [8.306, 5.915, 12.674], [0.23, 10.214, 10.706], [3.774, 0.367, 11.639], [7.254, 2.908, 10.323], [4.598, 0.019, 7.461], [3.506, 0.895, 5.16], [0.924, 6.164, 6.835], [7.426, 4.479, 6.216], [9.435, 8.549, 8.533], [1.664, 3.846, 13.384], [6.06, 9.493, 12.311], [1.912, 10.171, 6.765], [0.801, 6.593, 8.404], [9.848, 1.529, 6.168], [9.158, 8.281, 12.456], [6.872, 5.533, 12.044], [3.828, 8.836, 5.599], [8.751, 3.039, 12.468], [4.62, 3.964, 6.272], [3.01, 6.07, 12.937], [4.171, 5.522, 10.646], [10.488, 7.635, 9.367], [3.237, 8.404, 8.118], [6.475, 10.416, 14.689], [5.683, 6.553, 12.499], [0.428, 6.195, 12.816], [2.886, 1.193, 10.511], [7.57, 10.186, 7.417], [6.348, 4.079, 12.491], [2.565, 8.672, 6.643], [0.194, 10.066, 12.328], [9.697, 3.078, 6.574], [7.292, 2.828, 11.977], [3.806, 8.166, 11.769], [4.18, 6.566, 11.907], [2.15, 1.126, 6.043], [9.974, 0.565, 7.481], [9.91, 5.659, 6.451], [6.497, 2.114, 6.804], [3.14, 4.391, 10.031], [7.138, 0.727, 6.233], [6.927, 0.088, 13.146], [8.919, 4.444, 6.922], [8.658, 4.427, 8.541], [4.135, 9.626, 8.746], [7.32, 4.273, 9.462], [5.17, 9.301, 9.907], [1.679, 5.144, 12.494], [6.092, 4.233, 8.419], [1.259, 1.052, 10.708], [2.488, 2.455, 6.939], [8.942, 10.105, 8.299], [6.124, 3.7, 6.875], [1.508, 7.546, 6.161], [8.492, 1.073, 5.388], [7.107, 5.553, 10.43], [9.338, 0.098, 9.881], [9.802, 6.708, 10.498], [3.309, 4.565, 8.405], [6.03, 0.002, 5.287], [0.724, 1.404, 5.31], [3.31, 2.77, 10.388], [3.392, 3.11, 21.932], [5.142, 4.227, 22.214], [-0.105, 5.637, 21.732], [5.135, 5.598, 23.683], [10.075, 7.138, 17.928], [7.002, 0.619, 19.551], [6.945, 5.568, 19.578], [6.894, 1.644, 23.323], [6.892, 0.387, 21.741], [0.443, 1.517, 15.2], [1.64, 0.347, 23.695], [5.404, 2.626, 17.535], [6.889, 8.361, 21.924], [5.274, 1.694, 19.493], [10.3, 9.657, 18.036], [1.605, 7.007, 19.537], [1.52, 8.448, 18.134], [3.392, 0.645, 19.532], [-0.138, 5.859, 19.641], [1.624, 3.21, 18.389], [3.38, 5.638, 21.732], [8.736, 3.115, 18.272], [8.645, 4.225, 22.216], [8.638, 5.6, 23.684], [1.692, 1.738, 19.896], [5.106, 4.817, 20.056], [8.647, 0.348, 23.693], [5.142, 0.348, 23.696], [5.139, 9.478, 22.224], [3.278, 5.723, 19.61], [3.389, 0.386, 21.74], [1.586, 9.711, 20.031], [-0.106, 3.11, 21.934], [3.385, 6.889, 23.317], [1.642, 4.228, 22.22], [-0.022, 0.559, 19.628], [-0.107, 0.388, 21.736], [-0.112, 8.362, 21.927], [5.146, 2.79, 23.743], [1.634, 8.041, 23.747], [8.679, 1.739, 19.841], [6.764, 7.212, 18.375], [4.783, 3.708, 16.05], [3.393, 1.641, 23.323], [8.639, 4.412, 20.036], [8.64, 6.924, 20.056], [1.904, 7.543, 16.358], [1.644, 2.79, 23.75], [5.14, 8.038, 23.745], [7.125, 9.692, 18.026], [5.199, 9.686, 19.99], [6.887, 6.891, 23.312], [-0.027, 1.889, 18.078], [6.884, 5.636, 21.728], [5.223, 8.714, 18.162], [8.64, 9.478, 22.22], [-0.106, 1.639, 23.324], [1.244, 3.451, 16.282], [4.151, 7.096, 18.482], [8.567, 8.316, 18.652], [6.896, 3.111, 21.93], [8.635, 8.04, 23.744], [-0.152, 4.522, 18.173], [1.588, 4.462, 20.114], [1.638, 9.478, 22.22], [3.387, 8.361, 21.933], [3.3, 2.107, 17.979], [6.929, 4.229, 18.068], [1.638, 5.598, 23.694], [8.643, 2.791, 23.75], [8.677, 9.696, 20.116], [-0.112, 6.892, 23.317], [7.306, 1.733, 17.704], [8.891, 0.347, 15.99], [2.897, 4.787, 17.934], [9.351, 3.084, 16.124], [3.076, 2.222, 15.193], [10.058, 9.16, 14.516], [0.153, 2.656, 15.905], [9.578, 9.412, 13.237], [3.733, 10.343, 14.499], [8.524, 10.475, 13.2], [3.261, 9.666, 18.101], [5.035, 0.859, 16.547], [0.126, 5.668, 16.047], [6.515, 1.5, 12.485], [1.883, 8.803, 14.231], [0.14, 2.015, 12.898], [4.103, 6.013, 16.235]]}, "run_times": ["melt and quench of 2 cells with the learned potential PET-MAD, 64 runs (161 atoms): 2,542 to 6,473 s each on 4 vCPUs (AMD EPYC, Intel Xeon).", "r²SCAN relaxation, 127 runs (161 atoms): 115 to 875 s each on 16 vCPUs (AMD EPYC, Intel Xeon).", "HSE06 single point, 4 runs (161 atoms): 391 to 465 s each on 16 vCPUs (AMD EPYC)."]}